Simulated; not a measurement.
{"formula": "Na3Y3(BO3)4", "space_group": "P6_3mc", "property": "spin–orbit splittings at the band edges", "method": {"name": "r²SCAN with spin–orbit coupling", "program": "dft", "known_error": "In our tests on 11 semiconductors with no atom heavier than tellurium, r²SCAN's split-off energies were typically 5% under the measured ones (in Carrier and Wei, arXiv:cond-mat/0403409), while its gaps are usually too narrow, and its spin splittings have had only one test against measurement (Sakano et al., arXiv:1205.3005)."}, "notes": ["The bands, and so the gap, were made self-consistent with spin–orbit coupling, with no atom moved.", "The remaining notes are on the crystal's structure and ground state.", "The gap in r²SCAN is typically 20 to 30% too narrow, by our tests."], "values": {"r²SCAN_gap_without_the_coupling_eV": 3.72, "r²SCAN_gap_with_the_coupling_eV": 3.72, "valence_top_at": "Γ", "conduction_bottom_at": "Γ", "valence_spin_splitting_meV": 0, "valence_spin_splitting_coefficient_α_eV_Å": "under 0.05", "conduction_spin_splitting_meV": 0, "conduction_spin_splitting_coefficient_α_eV_Å": "under 0.05"}, "structure": {"cell": {"a": 10.187, "c": 6.68}, "sites": [["Na", "6c", 0.1774, 0.8226, 0], ["Y", "6c", 0.4768, 0.5232, 0.3114], ["B", "2b", "1/3", "2/3", 0.9837], ["B", "6c", 0.2018, 0.7982, 0.5319], ["O", "6c", 0.2295, 0.7705, 0.3381], ["O", "6c", 0.4117, 0.5883, 0.986], ["O", "12d", 0.0696, 0.3796, 0.6184]], "relaxed_in": "r²SCAN", "starting_structure": "a measured one from the Crystallography Open Database"}, "ground_state": {"method": "r²SCAN", "program": "dft", "energy_above_hull_meV_per_atom": 12, "magnetic_order": "none"}, "notes_on_the_results": {"notes": ["Without the coupling, neither edge is a threefold level that lies clear of the other bands, so no split-off energy is given.", "Spins at the valence edge: the band's two branches lie within 1 meV of each other. Near Γ they have no splitting that is linear in k, or one with a coefficient under 0.05 eV Å.", "Spins at the conduction edge: the band's two branches lie within 1 meV of each other. Near Γ they have no splitting that is linear in k, or one with a coefficient under 0.05 eV Å."]}, "run_times": {"this_property": ["r²SCAN+SOC single point with band energies (44 atoms, 36 k-points, with a search for the band edges over many further k-points): 2.7 min on 16 vCPUs (AMD EPYC)."]}}